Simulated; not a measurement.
{"formula": "Ba6Ag5", "space_group": "Immm", "property": "optical response and colour of a metal", "method": {"name": "r²SCAN", "program": "dft", "known_error": "In our tests on 21 metals, its reflectance near 633 nm missed the measured one by 4 percentage points in the median, but by 19 to 28 in copper, TiN and AuAl₂, and in an earlier test by 38 in VN."}, "notes": ["The spectrum is that of independent particles, without local fields or spin–orbit coupling. The free electrons' damping isn't calculated, but taken as 0.1 eV. The transitions between bands are smeared by 0.1 eV, and their lifetimes, which would smooth peaks and dips, are left out.", "A reflectance is a flat surface's at normal incidence, and the colour is that of its mirror reflection in daylight. They and ε are means over polarisations. The film is free-standing and has that mean ε, and the sunlight is AM1.5G. The sphere is far smaller than the wavelength, and a value for a range is a mean over photon energy. The dip is the lowest clear local minimum from 390 to 750 nm, and its place is only rough.", "r²SCAN puts the filled d bands of Ag too high, so any transitions from them begin too low, in a true metal by some tenths of an eV.", "The lowest plasmon is taken as the first energy at which ε₁ rises through zero with an ε₂ under 2, or under 5 if that zero is sharp. The strongest peak of energy loss can lie far higher."], "structure": {"cell": {"a": 5.767, "b": 8.167, "c": 17.284}, "sites": [["Ba", "4g", 0, 0.2446, 0], ["Ba", "8l", 0, 0.2525, 0.3312], ["Ag", "2b", 0, 0.5, 0.5], ["Ag", "4i", 0, 0, 0.1667], ["Ag", "4j", 0.5, 0, 0.3343]], "relaxed_in": "r²SCAN", "starting_structure": "a calculated one from the Alexandria database"}, "values": {"unscreened_plasma_energy_of_free_electrons_eV": 3.1, "least_unscreened_plasma_energy_over_polarisations_eV": 2.83, "polarisation_of_plasmon_and_onset": "along b", "lowest_plasmon_eV": 1.97, "interband_onset_eV": null, "width_of_clear_window_above_plasmon_eV": 0.0, "reflectance_percent": {"450 nm": 45, "550 nm": 28, "633 nm": 23, "650 nm": 30}, "permittivity_at_633_nm": {"ε1": 0.41, "ε2": 3.3}, "dip_in_reflectance": {"wavelength_nm": 610, "reflectance_percent": 19}, "interband_ε2": {"0.5 eV": 44, "0.75 eV": 26, "1 eV": 15, "1.25 eV": 11, "1.5 eV": 6.9, "2 eV": 3.3, "3 eV": 7.7, "5 eV": 3.9}, "colour_CIELAB": {"L*": 60, "a*": -1, "b*": -22, "C*": 22}, "sunlight_absorbed_by_an_opaque_piece_percent": 48, "daylight_through_a_10_nm_film_percent": 55, "width_of_hyperbolic_range_eV": 0.0, "absorption_of_a_small_sphere_in_water_um2_per_um3": {"400 to 700 nm": 26, "700 to 1350 nm": 16}, "mean_interband_ε2_from_800_to_2500_nm": 18}, "ground_state": {"method": "r²SCAN", "program": "dft", "energy_above_hull_meV_per_atom": 38, "magnetic_order": "none"}, "notes_on_the_results": {"notes": ["The free electrons' plasma energy is 3.10 eV (3.2 along a, 3.3 along b and 2.8 along c). The plasmon is given for light polarised along b, where the crystal conducts best. With the transitions between bands, the lowest plasmon lies at 1.97 eV, where that polarisation's ε₁ rises through zero and ε₂, with the free electrons' part, is 3.3. With such a loss a zero counts only if its width is under a fifth of its energy, and this one's width is 0.32 eV. By axis, the lowest plasmons are: 1.93 eV along a, 1.97 eV along b and 1.91 eV along c.", "Up to 8 eV, the mean ε₂ of the transitions between bands has local peaks of 11 at 2.6 eV, 4.0 at 5.1 eV and 1.9 at 7.1 eV. For light polarised along b, the ε₂ of the transitions between bands is already over 1 at 0.3 eV, the lowest energy that is looked at, so no onset is given. It is over 1 at the plasmon, so no clear window, in which it would stay under 1, opens there.", "At 633 nm, by axis, ε is 0.47 + 3.4i along a, −0.14 + 3.3i along b and 0.91 + 3.3i along c. Depending on the polarisation, it reflects 22% along a, 26% along b and 20% along c, a contrast of 6 points.", "Between 0.5 and 5 eV, a small sphere of it in water absorbs with its most prominent peak at 4.16 eV, where its cross-section for each volume is 112 μm² per μm³ and ε is −2.0 + 3.2i. The sphere's plasmon needs ε₁ near −3.5 and a small ε₂.", "From 7.90 eV to 8 eV, the highest that is looked at, ε₁ is negative for one polarisation and positive for another, and that is the widest of several such stretches. But to count as hyperbolic it has to be larger in size than ε₂ in both, and no such range is 0.05 eV wide. Within that stretch it comes nearest at 7.96 eV, where ε is 0.02 + 1.1i along a, −0.18 + 1.2i along b and −0.14 + 1.2i along c."]}, "run_times": {"this_property": ["r²SCAN single point with independent-particle optics (11 atoms, 144 k-points, 218 bands, k·p interpolation between the k-points): 2.2 min on 4 vCPUs (AMD EPYC)."]}}